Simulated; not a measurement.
{"reaction": "Si(NEt2)4 + HF → SiF(NEt2)3 + HNEt2", "what": "Exchange of NEt2 in tetrakis(diethylamino)silane with HF, in the gas", "ligands": {"NEt2": "diethylamido"}, "about": "Each species is calculated as one uncharged molecule in vacuum, in its lowest form found, whatever its form in a real solid, liquid or vapour. Molecules are chosen to fill series, and some have never been made.", "series": ["Exchange of NEt2 in M(NEt2)4 with HF, in the gas", "Exchange of X in SiX4 with HF, in the gas", "Exchange of NEt2 in Si(NEt2)Z3 with HF, in the gas", "Exchange of NEt2 in Si(NEt2)4 with a co-reactant, in the gas"], "method": {"program": "The DFT code, in Gaussian basis sets, with all electrons and scalar relativity (X2C).", "structures": "Shapes, conformers and spins were searched with the learned potential OrbMol-v2. The lowest few of each spin were then relaxed in PBE0-D3(BJ), which also gave the harmonic vibrations. That used x2c-TZVPPall on C and H, and the energies' basis on other atoms.", "energies": "Single points on those structures, each with a search for lower electronic states, in x2c-TZVPPall (quadruple zeta from K on) with added diffuse functions, and with no counterpoise correction. Open shells are unrestricted, and so is a singlet where that lowers it. Each species has the spin that is lowest in ωB97M-V, which is the main method. ωB97M(2) is a double hybrid.", "thermal_terms": "An ideal gas at 1 bar, of rigid rotors with PBE0-D3(BJ)'s unscaled harmonic vibrations. The entropy of modes under about 100 cm⁻¹ is damped by Grimme's formula. Only one conformer counts, so entropies and free energies of floppy molecules are rough. All the methods share these terms, and the spin–orbit shift.", "charges_and_bond_orders": "Intrinsic charges and spin populations come from the DFT code's own form of intrinsic atomic orbitals, and bond orders are Wiberg–Mayer indices in similar orbitals.", "spin_orbit_coupling": "Only degenerate radicals' first-order lowering is counted, from their PBE0 orbitals, or for a free atom from the DFT code's built-in PBE atom."}, "check_against_measurements": "This reaction counts as unchecked, as the check had too few cases like it. On 30 measured exchange enthalpies (nearly all the mean, per ligand, of replacing all of a centre's halides, methyls or hydrides with HF or water), ωB97M-V is off by a mean of 5 kJ/mol (11%), and passes the marks that were set beforehand.", "check_of_the_search": "Of 139 random reactions that were searched again, with 2.5 times the effort and other random starts, 0 of 263 species and 2 of 32 saddles came out over 4 kJ/mol lower. The largest fall in a barrier was 41 kJ/mol (13%). The reaction enthalpies moved by a mean of 0.1 kJ/mol (0.04%). That leaves out 1 whose repeat hadn't ended.", "products_less_reactants": {"enthalpy_at_298_K_kJ_per_mol": {"ωB97M-V": -98.1, "PBE0-D3(BJ)": -101.2, "r²SCAN-D4": -111.5, "ωB97M(2)": -100.1}, "agreement": "The 4 values agree on its sign. They span 13 kJ/mol, or 14% of ωB97M-V's.", "its_parts_kJ_per_mol": {"ωB97M-V electronic energy": -101.6, "spin–orbit shift": 0.0, "PBE0-D3(BJ) zero-point energy": 5.2, "heating to 298 K": -1.7}, "PBE0-D3(BJ)_entropy_at_298_K_J_per_mol_K": 76, "ωB97M-V_Gibbs_energy_at_1_bar_kJ_per_mol": {"298 K": -121, "500 K": -134, "700 K": -145}, "D3(BJ)_dispersion's_part_of_PBE0's_value_kJ_per_mol": 41.0}, "barrier": {"path": "One step, in the reactant's spin, in which one molecule of the co-reactant binds to the centre, and passes a hydrogen to the leaving ligand's donor atom. No other mechanism was searched, and one may be faster. Any complex of the two reactants isn't calculated here. Where a Lewis acid meets a base such as NH3 or H2O, the barrier from their complex can be higher by 100 kJ/mol or more.", "search": "It's the lowest found in 48 tries with the learned potential OrbMol-v2, refined in PBE0-D3(BJ). Only the potential's own saddle, which lies close by, was followed downhill to both sides.", "check_against_measurements": "This kind of step is unchecked, as the check had no such case. A check on 9 measured activation energies (of β-hydride elimination from alkyls of B, Al and Ga, and of the decay of SiH4, Si2H6 and GeH4) missed its marks, as only 5 gave a saddle in PBE0. With ωB97M-V added for such saddles, 9 of the same cases give one, and ωB97M-V is off by a mean of 10 kJ/mol (6.3%), and most on Si2H6, whose saddle lies under its products. Its changes between like molecules are 83% off, and too few are clear for a verdict.", "from_the_separate_reactants_to_the_saddle_without_tunnelling": {"enthalpy_at_298_K_kJ_per_mol": {"ωB97M-V": 41.8, "PBE0-D3(BJ)": 43.4, "r²SCAN-D4": 34.8, "ωB97M(2)": 43.3}, "agreement": "The 4 values agree on its sign. They span 9 kJ/mol, or 20% of ωB97M-V's.", "its_parts_kJ_per_mol": {"ωB97M-V electronic energy": 32.6, "spin–orbit shift": 0.0, "PBE0-D3(BJ) zero-point energy": 16.0, "heating to 298 K": -6.8}, "PBE0-D3(BJ)_entropy_at_298_K_J_per_mol_K": -149, "ωB97M-V_Gibbs_energy_at_1_bar_kJ_per_mol": {"298 K": 86, "500 K": 117, "700 K": 149}, "D3(BJ)_dispersion's_part_of_PBE0's_value_kJ_per_mol": -7.9}, "saddle_in_PBE0-D3(BJ)": {"imaginary_wavenumber_cm⁻¹": 212, "breaking": [{"bond": "F–H", "length_Å": 1.445, "order": 0.16}, {"bond": "Si–N", "length_Å": 1.924, "order": 0.54}], "forming": [{"bond": "N–H", "length_Å": 1.065, "order": 0.68}, {"bond": "Si–F", "length_Å": 2.218, "order": 0.2}], "moving_hydrogen's_intrinsic_charge_e": 0.35, "centre's_intrinsic_charge_e": 1.47, "atoms_Å": "Si 0.000 0.000 0.000; C -3.494 0.692 1.203; C -2.363 -0.268 1.555; N -1.538 -0.733 0.458; C -2.259 -1.599 -0.461; C -2.818 -2.869 0.164; H -3.108 1.634 0.812; H -4.083 0.912 2.096; H -4.174 0.270 0.461; H -1.736 0.227 2.292; H -2.792 -1.131 2.079; H -1.576 -1.866 -1.266; H -3.092 -1.065 -0.944; H -2.043 -3.424 0.696; H -3.629 -2.667 0.866; H -3.223 -3.516 -0.617; C 0.005 3.905 -0.568; C 0.472 2.586 -1.166; N -0.393 1.461 -0.832; C -1.620 1.476 -1.623; C -1.451 0.949 -3.040; H -1.012 4.165 -0.869; H 0.660 4.717 -0.894; H 0.031 3.874 0.523; H 1.477 2.358 -0.828; H 0.525 2.694 -2.257; H -2.382 0.890 -1.119; H -2.003 2.501 -1.658; H -2.385 1.047 -3.599; H -1.172 -0.105 -3.025; H -0.679 1.492 -3.587; C 2.112 -3.145 0.010; C 0.736 -2.661 -0.425; N 0.701 -1.292 -0.891; C 1.600 -0.988 -1.992; C 1.356 -1.854 -3.216; H 2.809 -3.187 -0.828; H 2.549 -2.480 0.758; H 2.044 -4.150 0.434; H 0.355 -3.340 -1.200; H 0.037 -2.748 0.407; H 2.647 -1.066 -1.680; H 1.457 0.058 -2.257; H 1.582 -2.906 -3.033; H 1.994 -1.522 -4.037; H 0.317 -1.788 -3.547; C 1.366 2.519 2.692; C 0.202 1.582 2.445; N 0.624 0.315 1.792; C 0.663 -0.860 2.678; C 1.663 -0.723 3.808; H 1.005 3.458 3.115; H 2.090 2.089 3.385; H 1.883 2.736 1.757; H -0.302 1.331 3.382; H -0.532 2.067 1.801; H -0.339 -1.045 3.065; H 0.926 -1.717 2.061; H 2.668 -0.546 3.422; H 1.407 0.092 4.487; H 1.682 -1.644 4.392; F 2.092 0.734 0.037; H 1.585 0.491 1.367"}}, "rates": {"method": "Transition-state theory for this one path, with no tunnelling or recrossing, for a free precursor molecule in 100 Pa of the co-reactant. It's capped where the step or its reverse would outrun the collisions of hard spheres 5 Å across. Where the two bind by over about 90 kJ/mol, most of the precursor can be held as their complex, and reacts more slowly than this. It's the forward rate alone, in the high-pressure limit, so a small molecule at a reactor's pressure can be far slower, and a surface far faster. The rates aren't checked against measurements, and an error of 10 kJ/mol changes one 8-fold at 300 °C. The methods share their entropies, whose error can be tenfold too, and isn't in the spread.", "200 °C": {"log10_of_the_rate_per_s": {"ωB97M-V": -2.5, "PBE0-D3(BJ)": -2.7, "r²SCAN-D4": -1.7, "ωB97M(2)": -2.7}, "spread_across_methods_in_powers_of_ten": 0.9, "in_ωB97M-V": {"set_by": "the saddle", "ΔH_kJ_per_mol": 40, "log10_of_the_prefactor_of_exp(−ΔH/RT)_per_s": 1.9}}, "300 °C": {"log10_of_the_rate_per_s": {"ωB97M-V": -1.7, "PBE0-D3(BJ)": -1.8, "r²SCAN-D4": -1.0, "ωB97M(2)": -1.8}, "spread_across_methods_in_powers_of_ten": 0.8, "in_ωB97M-V": {"set_by": "the saddle", "ΔH_kJ_per_mol": 39, "log10_of_the_prefactor_of_exp(−ΔH/RT)_per_s": 1.9}}, "400 °C": {"log10_of_the_rate_per_s": {"ωB97M-V": -1.1, "PBE0-D3(BJ)": -1.2, "r²SCAN-D4": -0.6, "ωB97M(2)": -1.2}, "spread_across_methods_in_powers_of_ten": 0.7, "in_ωB97M-V": {"set_by": "the saddle", "ΔH_kJ_per_mol": 39, "log10_of_the_prefactor_of_exp(−ΔH/RT)_per_s": 1.9}}}, "species": [{"species": "Si(NEt2)4", "name": "tetrakis(diethylamino)silane", "formula": "C16H40N4Si", "spin": "singlet", "starts_relaxed": {"by the learned potential": 56, "by DFT, until clearly higher": 2}, "in_PBE0-D3(BJ)": {"bonds_to_the_centre": [{"ligand": "NEt2", "count": 4, "distances_Å": {"Si–N": 1.724}, "bond_order": 0.81, "relaxed_force_constant_N_per_m": 409, "ligand's_intrinsic_charge_e": -0.37}], "angles_degrees": {"N–Si–N": [106, 111]}, "centre's_charge_e": {"intrinsic": 1.47, "Bader": 3.15}, "dipole_moment_D": 0.0, "highest_filled_level_eV": -5.8, "orbital_gap_eV": 5.64, "zero_point_energy_kJ_per_mol": 1474.0, "entropy_at_298_K_J_per_mol_K": 733, "strongest_harmonic_infrared_bands_[cm⁻¹,km/mol]": [[1063, 312], [1228, 273], [1242, 253], [2956, 282], [3123, 362]], "atoms_Å": "Si 0.000 0.000 0.000; C -3.391 -1.317 1.620; C -2.651 -0.248 0.832; N -1.559 -0.737 0.018; C -1.939 -1.630 -1.063; C -1.676 -3.101 -0.782; H -3.870 -2.043 0.960; H -4.174 -0.861 2.230; H -2.713 -1.860 2.282; H -3.382 0.287 0.204; H -2.246 0.491 1.526; H -1.414 -1.351 -1.982; H -3.004 -1.480 -1.281; H -0.611 -3.270 -0.620; H -2.207 -3.437 0.109; H -1.995 -3.720 -1.625; C 1.227 2.470 -2.873; C 1.219 2.081 -1.403; N 0.003 1.439 -0.950; C -1.192 2.264 -0.999; C -2.112 1.965 -2.172; H 1.063 1.601 -3.512; H 2.189 2.914 -3.139; H 0.453 3.205 -3.098; H 1.417 2.984 -0.804; H 2.048 1.398 -1.210; H -1.763 2.154 -0.071; H -0.888 3.318 -1.029; H -2.983 2.625 -2.162; H -2.465 0.934 -2.121; H -1.596 2.093 -3.125; C 3.158 -1.608 0.694; C 1.830 -2.047 0.098; N 1.176 -1.036 -0.717; C 1.294 -1.223 -2.148; C 2.710 -1.126 -2.691; H 3.866 -1.318 -0.083; H 3.012 -0.748 1.349; H 3.605 -2.413 1.283; H 1.979 -2.946 -0.513; H 1.168 -2.357 0.913; H 0.672 -0.469 -2.635; H 0.878 -2.201 -2.438; H 3.159 -0.160 -2.454; H 2.706 -1.244 -3.778; H 3.353 -1.906 -2.280; C 0.630 2.744 2.261; C 1.301 1.412 1.965; N 0.379 0.335 1.648; C 0.139 -0.610 2.719; C -0.547 -0.026 3.944; H 1.373 3.508 2.504; H 0.065 3.083 1.392; H -0.063 2.662 3.099; H 2.009 1.554 1.141; H 1.913 1.108 2.823; H -0.475 -1.419 2.318; H 1.087 -1.071 3.039; H 0.065 0.744 4.418; H -1.509 0.419 3.684; H -0.721 -0.809 4.686"}}, {"species": "HF", "name": "hydrogen fluoride", "formula": "HF", "smiles": "F", "spin": "singlet"}, {"species": "SiF(NEt2)3", "name": "tris(diethylamino)fluorosilane", "formula": "C12H30FN3Si", "spin": "singlet", "starts_relaxed": {"by the learned potential": 56, "by DFT, until clearly higher": 2}, "in_PBE0-D3(BJ)": {"bonds_to_the_centre": [{"ligand": "F", "count": 1, "distances_Å": {"Si–F": 1.616}, "bond_order": 0.6, "relaxed_force_constant_N_per_m": 448, "ligand's_intrinsic_charge_e": -0.58}, {"ligand": "NEt2", "count": 3, "distances_Å": {"Si–N": 1.701}, "bond_order": 0.85, "relaxed_force_constant_N_per_m": 458, "ligand's_intrinsic_charge_e": -0.35}], "angles_degrees": {"F–Si–N": [106], "N–Si–N": [112]}, "centre's_charge_e": {"intrinsic": 1.61, "Bader": 3.2}, "dipole_moment_D": 1.68, "highest_filled_level_eV": -6.29, "orbital_gap_eV": 6.05, "zero_point_energy_kJ_per_mol": 1111.5, "entropy_at_298_K_J_per_mol_K": 649, "strongest_harmonic_infrared_bands_[cm⁻¹,km/mol]": [[1062, 297], [1224, 267], [1246, 145], [3046, 158], [3121, 307]], "atoms_Å": "Si 0.000 0.000 0.000; F 0.665 1.421 -0.388; C 1.019 -3.505 0.750; C 1.353 -2.423 -0.264; N 1.289 -1.078 0.267; C 2.415 -0.657 1.081; C 3.638 -0.261 0.269; H 1.120 -4.498 0.306; H 1.681 -3.463 1.618; H -0.007 -3.395 1.108; H 0.658 -2.493 -1.104; H 2.352 -2.607 -0.678; H 2.102 0.195 1.693; H 2.679 -1.451 1.790; H 3.986 -1.087 -0.355; H 4.461 0.029 0.925; H 3.400 0.581 -0.383; C -0.925 0.864 -3.431; C -0.424 -0.353 -2.670; N -0.963 -0.459 -1.325; C -2.314 -0.965 -1.218; C -2.424 -2.474 -1.377; H -0.507 0.889 -4.440; H -0.632 1.778 -2.912; H -2.012 0.857 -3.523; H -0.651 -1.265 -3.234; H 0.668 -0.309 -2.604; H -2.711 -0.679 -0.242; H -2.952 -0.473 -1.963; H -2.024 -2.809 -2.336; H -1.871 -2.986 -0.587; H -3.468 -2.794 -1.325; C -1.228 2.570 2.293; C -1.798 1.422 1.475; N -0.921 0.267 1.405; C -0.902 -0.591 2.571; C -2.105 -1.515 2.678; H -1.931 3.405 2.331; H -0.296 2.921 1.849; H -1.023 2.264 3.321; H -2.773 1.125 1.879; H -1.993 1.772 0.456; H 0.009 -1.192 2.539; H -0.832 0.022 3.478; H -2.056 -2.110 3.592; H -2.142 -2.200 1.827; H -3.043 -0.956 2.697"}}, {"species": "HNEt2", "name": "diethylamine", "formula": "C4H11N", "smiles": "CCNCC", "spin": "singlet"}], "run_times": ["search over shapes, conformers and spins, with the learned potential OrbMol-v2, 4 runs (2 to 61 atoms): 10 to 870 s each on 4 vCPUs (AMD EPYC).", "PBE0-D3(BJ) relaxations and vibrations, in the DFT code (61 atoms): 655 s on 32 vCPUs (AMD EPYC).", "single points in four functionals, with PBE0's charges and bond orders, in the DFT code, 2 runs (61 to 63 atoms): 327 to 439 s each on 32 vCPUs (AMD EPYC).", "PBE0-D3(BJ) relaxations and vibrations, in the DFT code, 2 runs (2 to 16 atoms): 4 to 40 s each on 4 vCPUs (AMD EPYC).", "single points in four functionals, with PBE0's charges and bond orders, in the DFT code, 2 runs (2 to 16 atoms): 9 to 66 s each on 4 vCPUs (AMD EPYC).", "PBE0-D3(BJ) relaxations and vibrations, in the DFT code (47 atoms): 636 s on 16 vCPUs (AMD EPYC).", "single points in four functionals, with PBE0's charges and bond orders, in the DFT code (47 atoms): 399 s on 16 vCPUs (AMD EPYC).", "search for the saddle point, with the learned potential OrbMol-v2 (63 atoms): 4,558 s on 4 vCPUs (AMD EPYC).", "PBE0-D3(BJ) saddle search and vibrations, in the DFT code (63 atoms): 670 s on 32 vCPUs (AMD EPYC)."]}